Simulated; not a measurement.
{"formula": "Mn3CoRh12", "space_group": "P4/mmm", "property": "Bader charges", "method": {"name": "r²SCAN, with Bader's analysis of the density", "program": "our DFT code", "known_error": "In our tests on over 100 crystals, our DFT code's and VASP's mean charges of an element differed by 0.01 e in the median, and by about 0.3 e at most, in perchlorates, where our DFT code's match a calculation with all the electrons."}, "notes": ["Sites are numbered by element in the order of the structure's list, and are given only where an element's atoms differ by 0.05 e or more.", "A Bader charge is not an oxidation state: in a salt it's usually smaller, and in an alloy it also counts how the atoms share the space.", "Our own script averages the atoms' charges, and gives any maximum of the density on a bond between two like atoms of a non-metal or metalloid to those atoms.", "Electrons between the atoms, as in an electride, count as an atom's unless the density has a maximum there.", "The remaining notes are on the crystal's structure and ground state.", "r²SCAN puts the magnetic metals Cr, Fe and Co too low in energy beside many of their compounds, so one that has been made can seem unstable, most of all where that element is among its competing phases.", "r²SCAN can give a metal moments that are too large, or that the real one lacks, and can choose the wrong order."], "values": {"mean_charges_e": {"Mn": 0.92, "Co": 0.51, "Rh": -0.27}, "charges_of_unlike_sites_e": {"Rh1": -0.31, "Rh2": -0.16, "Rh3": -0.31, "Rh4": -0.3, "Rh5": -0.24}, "mean_basin_volumes_Å3": {"Mn": 9.8, "Co": 10.1, "Rh": 14.8}}, "structure": {"cell": {"a": 3.784, "c": 15.185}, "sites": [["Mn", "1a", 0, 0, 0], ["Mn", "2g", 0, 0, 0.2522], ["Co", "1b", 0, 0, 0.5], ["Rh", "1c", 0.5, 0.5, 0], ["Rh", "1d", 0.5, 0.5, 0.5], ["Rh", "2h", 0.5, 0.5, 0.2514], ["Rh", "4i", 0, 0.5, 0.126], ["Rh", "4i", 0, 0.5, 0.3786]], "relaxed_in": "r²SCAN", "starting_structure": "a calculated one from the Alexandria database"}, "ground_state": {"method": "r²SCAN", "program": "our DFT code", "energy_above_hull_meV_per_atom": 17, "magnetic_order": "ferrimagnetic"}, "run_times": {"this_property": ["Our DFT code, r²SCAN single point with Bader charges (16 atoms, 972 k-points, spin-polarised): 3.7 min on 16 vCPUs (Intel Xeon)."]}}